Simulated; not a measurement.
{"title": "Ligand's decomposition on a metal, on bare Ir(111): first NMe₂ is adsorbed alone; and in this step it breaks at its C–H bond", "sort": "ligand's decomposition on a metal", "process": "Steps of this sort occur in chemical vapour and atomic layer deposition. These molecules and this surface are one of many combinations that were calculated for comparison, and need not be a working process.", "equation": "NMe₂* → MeN=CH₂* + H*", "notation": "A star marks what is bound to the surface.", "surface": "bare Ir(111), carrying the product of HNMe₂ → NMe₂* + H", "molecules": ["HNMe₂, dimethylamine"], "series": [{"series": "on several surfaces: first NMe₂ is adsorbed alone; and in this step it breaks at its C–H bond", "what_changes": "the surface", "here": "bare Ir(111)"}, {"series": "on bare Ir(111): first L is adsorbed alone; and in this step it breaks at its C–H bond", "what_changes": "the ligand L", "here": "NMe₂"}], "method": {"slab": "The slab was cut from the bulk crystal, with 4 atomic layers. The lowest 2 are held at the bulk's places. The cell has r²SCAN+rVV10's own lattice constants. For this record DFT relaxed all but the 32 held atoms of the slab's 73 (Ir₆₄C₂H₆N), in a periodic cell of 10.84 by 10.84 Å at 120° (1.02 nm²) that is 22.5 Å high.", "dft": "Plane-wave PAW DFT in our DFT code, with a cutoff of 570 eV (around which the plane waves fade out), a 3×3 mesh of k-points shifted from Γ by 0.5 and 0.5 of a step, Gaussian smearing of 0.2 eV and a dipole correction. Structures were converged on r²SCAN+rVV10's own forces, to 0.03 eV/Å unless a doubt says otherwise, by our optimiser, in which a learned potential only chooses the next point. Each energy is then a single point with a search for lower electronic states, magnetic ones included. The values in rev-vdW-DF2 and RPBE are such single points on r²SCAN+rVV10's structures, and not those methods' own minima or saddles. RPBE has no dispersion term, so can put a state that dispersion binds, as it does a large adsorbed molecule, far too high.", "search": "Paths were searched with the potential PET-MAD (PET-MAD-S 1.6, learned from r²SCAN without spin), with D3(BJ) added. From 9 choices of reacting atoms it relaxed 201 poses with the bonds half made, tried to climb from 13 of them to saddles, and drove the bonds from 20 other starts, and found 32 paths, repeats included. The choices were of these sorts: with the ligand's H brought to an Ir atom bonded to nine Ir; with the ligand's H brought to an Ir atom bonded to nine Ir and one N. A second learned potential made 130 further searches for saddles. The path that is given began as the second potential's proposal. 5 of the lowest paths were then tried in DFT. The record gives one that runs downhill from the gas if there is one, and otherwise the lowest, preferring those without side reactions. Each saddle has a negative curvature in DFT, and was followed down on both sides. A lower path, or another reaction altogether, may exist.", "zero_point_terms": "They are harmonic, from the vibrations of 12 atoms at and around the reacting bonds, with all the others held. Each is for r²SCAN+rVV10's own states, and needn't suit a method whose value is between others.", "warnings": "The optimiser's points go through the program's interface for dynamics, which can warn of a trajectory's energy whenever the search jumps to an unrelated structure. A real change of electronic state at a given structure shows against its single point, and is then listed as a doubt."}, "known_errors": ["This sort of step passed our check against measurements. Against 3 measured barriers to breaking a C–H bond of an alkyl or of formate, on Cu and Al, with zero-point terms added, r²SCAN+rVV10 was off by 0.17 eV on average (16% of their mean size), and too low in each. On the same structures the error was 0.20 eV (19%) in rev-vdW-DF2, 0.23 eV (22%) in RPBE. Of 2 differences over 0.3 eV between those cases, r²SCAN+rVV10 had the right sign in 2, and was off by 0.21 eV (30%) on average. One reference rests on a desorption peak with an assumed prefactor, and no other bond or metal was checked.", "In 97 random steps of this kind, searched with one potential, a second search with twice the tries found a path more than 0.1 eV lower, or one with no barrier, in 16, where barriers averaged 0.9 eV. Three slower ones hadn't ended, and neither search can find a mechanism that wasn't among its routes.", "On our structures, mostly of non-metals, VASP's single points repeated 133 of r²SCAN+rVV10's barriers to 0.008 eV on average (1% of their mean size), and 159 reaction energies to 0.012 eV (1%). A finer k-mesh moved such values by under 0.01 eV on average (under 1%), and by 0.17 eV at most.", "Energies are electronic ones, extrapolated to no smearing, with no zero-point, thermal or entropy terms and no spin–orbit coupling. They hold for this slab and coverage, and the slab's size wasn't varied for this case."], "reacting_bonds": {"site_and_mechanism": "with the ligand's H brought to an Ir atom bonded to nine Ir (as the search began, since a pair that it drew together doesn't meet on the path)", "bonds_to_break": ["C67–H71"], "pairs_that_the_search_drew_together": ["H71–Ir54"], "bonds_free_to_break_or_stay": ["N66–Ir49", "N66–Ir52"]}, "outcome": "One saddle was found on the path.", "values": [{"quantity": "barrier", "definition": "The energy of the saddle less that of the surface before the step.", "eV": {"r²SCAN+rVV10": 0.38, "rev-vdW-DF2": 0.42, "RPBE": 0.48}, "agreement": "The slab's 2 methods with dispersion span 0.04 eV, or 11% of r²SCAN+rVV10's value.", "zero_point_term_to_add_eV": {"r²SCAN+rVV10": -0.1}}, {"quantity": "reverse barrier", "definition": "The energy of the saddle less that of the path's end.", "eV": {"r²SCAN+rVV10": 0.74, "rev-vdW-DF2": 0.72, "RPBE": 0.69}, "agreement": "The slab's 2 methods with dispersion span 0.02 eV, or 3% of r²SCAN+rVV10's value.", "zero_point_term_to_add_eV": {"r²SCAN+rVV10": 0.02}}, {"quantity": "reaction energy", "definition": "The energy of the path's end less that of the surface before the step. It's negative where the step releases energy. The product is the minimum in which this path ends, and may not be the lowest.", "eV": {"r²SCAN+rVV10": -0.36, "rev-vdW-DF2": -0.29, "RPBE": -0.21}, "agreement": "The slab's 2 methods with dispersion agree on the sign, and span 0.07 eV, or 19% of r²SCAN+rVV10's value. RPBE, without dispersion, has the same sign as r²SCAN+rVV10.", "zero_point_term_to_add_eV": {"r²SCAN+rVV10": -0.12}}, {"quantity": "reaction energy to the lowest product found", "definition": "The same equation's energy, to the lowest product of a separate search over sites and conformers, which a learned potential proposed and DFT relaxed. No path to that product was calculated. This case's series take this value. Its route or site, before it relaxed: with the ligand's H brought to an Ir atom bonded to nine Ir and one N. In it N66 is bonded to C67, C65, Ir52 and Ir49; C67 is bonded to H73, H71, N66 and Ir53; H72 is bonded to Ir49, Ir50 and Ir54.", "eV": {"r²SCAN+rVV10": -0.47, "rev-vdW-DF2": -0.39, "RPBE": -0.3}, "agreement": "The slab's 2 methods with dispersion agree on the sign, and span 0.08 eV, or 17% of r²SCAN+rVV10's value. RPBE, without dispersion, has the same sign as r²SCAN+rVV10."}], "rate_constants": {"about": "log₁₀ of rates in s⁻¹ over one saddle at one site, by harmonic transition-state theory. Each takes its method's energies, and r²SCAN+rVV10's quantum vibrations of the atoms that the zero-point terms cover, with those under 50 cm⁻¹ raised to that. The spread is that of the methods with dispersion. It isn't the whole error, since tunnelling, other paths, anharmonic motion and the other atoms' entropy are left out. None is given where a barrier is too low for the theory, or from a molecule that the method binds by under 3kT. They haven't been checked against measurements, and aren't rates of growth or etching.", "tables": [{"of": "From the surface before the step over the saddle.", "rates": [{"celsius": 100, "log10_per_second": {"r²SCAN+rVV10": 8.7, "rev-vdW-DF2": 8.2, "RPBE": 7.4}, "spread_in_decades": 0.5}, {"celsius": 200, "log10_per_second": {"r²SCAN+rVV10": 9.5, "rev-vdW-DF2": 9.2, "RPBE": 8.5}, "spread_in_decades": 0.3}, {"celsius": 300, "log10_per_second": {"r²SCAN+rVV10": 10.1, "rev-vdW-DF2": 9.8, "RPBE": 9.2}, "spread_in_decades": 0.3}, {"celsius": 400, "log10_per_second": {"r²SCAN+rVV10": 10.5, "rev-vdW-DF2": 10.2, "RPBE": 9.8}, "spread_in_decades": 0.3}]}, {"of": "Backwards from the path's end over the saddle.", "rates": [{"celsius": 100, "log10_per_second": {"r²SCAN+rVV10": 2.8, "rev-vdW-DF2": 3.2, "RPBE": 3.5}, "spread_in_decades": 0.4}, {"celsius": 200, "log10_per_second": {"r²SCAN+rVV10": 5.0, "rev-vdW-DF2": 5.3, "RPBE": 5.6}, "spread_in_decades": 0.3}, {"celsius": 300, "log10_per_second": {"r²SCAN+rVV10": 6.5, "rev-vdW-DF2": 6.8, "RPBE": 6.9}, "spread_in_decades": 0.3}, {"celsius": 400, "log10_per_second": {"r²SCAN+rVV10": 7.5, "rev-vdW-DF2": 7.7, "RPBE": 7.9}, "spread_in_decades": 0.2}]}]}, "states": {"about": "All of these are r²SCAN+rVV10's, unless a key names another method. An atom's number is its place in the cell, and a bonded neighbour is any atom within about 1.3 times the sum of the covalent radii, which at a saddle can be a mere contact. Energies count from the surface before the step, with any arriving gas far away. An imaginary wavenumber is from DFT's curvature along a direction that the optimiser's model gave, so its size is a lower limit. A d band's centre is taken from 10 eV below the Fermi level to 5 eV above. The dipole is the whole cell's, and is positive where its positive end is on top.", "in_order": [{"state": "the surface before the step", "is": "a minimum", "energy_eV": 0.0, "lengths_Å": {"C67–H71": 1.09, "H71–Ir54": 3.92, "N66–Ir49": 2.12, "N66–Ir52": 2.12}, "bonded_neighbours_Å": {"Ir49": "N66 2.12, 9 Ir at 2.65 to 2.78", "Ir52": "N66 2.12, 9 Ir at 2.65 to 2.78", "Ir54": "9 Ir at 2.68 to 2.75", "N66": "C67 1.47, C65 1.47, Ir52 2.12, Ir49 2.12", "C67": "H71 1.09, H73 1.09, H72 1.11, N66 1.47", "H71": "C67 1.09"}, "bader_charges_e": {"Ir49": 0.12, "Ir52": 0.12, "Ir54": -0.09, "N66": -0.98, "C67": 0.35, "H71": 0.03}, "work_function_eV": 4.6, "d_band_centres_from_the_fermi_level_eV": {"Ir49": -2.46, "Ir52": -2.45, "Ir54": -2.39}, "dipole_e_Å": 0.59}, {"state": "the path's start", "is": "a minimum", "energy_eV": 0.0, "lengths_Å": {"C67–H71": 1.11, "H71–Ir54": 3.43, "N66–Ir49": 2.12, "N66–Ir52": 2.12}}, {"state": "the saddle", "is": "a saddle", "energy_eV": 0.38, "lengths_Å": {"C67–H71": 1.39, "H71–Ir54": 2.93, "N66–Ir49": 2.11, "N66–Ir52": 2.1}, "imaginary_wavenumber_per_cm": 643, "bonded_neighbours_Å": {"Ir49": "N66 2.11, 9 Ir at 2.67 to 2.78", "Ir52": "N66 2.10, 9 Ir at 2.67 to 2.78", "Ir54": "9 Ir at 2.66 to 2.78", "N66": "C67 1.46, C65 1.47, Ir52 2.10, Ir49 2.11", "C67": "H72 1.09, H73 1.10, H71 1.39, N66 1.46, Ir53 2.25", "H71": "C67 1.39, Ir53 1.63"}, "bader_charges_e": {"Ir49": 0.12, "Ir52": 0.12, "Ir54": -0.09, "N66": -0.98, "C67": 0.24, "H71": 0.06}, "work_function_eV": 4.53, "dipole_e_Å": 0.63, "other_bonds_since_the_reactants": "Ir53–C67 and Ir53–H71 formed"}, {"state": "the path's end", "is": "a minimum", "energy_eV": -0.36, "lengths_Å": {"C67–H71": 2.59, "H71–Ir54": 3.33, "N66–Ir49": 2.1, "N66–Ir52": 2.1}, "bonded_neighbours_Å": {"Ir49": "N66 2.10, 9 Ir at 2.67 to 2.78", "Ir52": "N66 2.10, 9 Ir at 2.67 to 2.78", "Ir54": "9 Ir at 2.66 to 2.78", "N66": "C67 1.45, C65 1.46, Ir49 2.10, Ir52 2.10", "C67": "H73 1.09, H72 1.09, N66 1.45, Ir53 2.08", "H71": "Ir53 1.84, Ir58 1.87, Ir57 1.90"}, "bader_charges_e": {"Ir49": 0.13, "Ir52": 0.13, "Ir54": -0.08, "N66": -1.01, "C67": 0.24, "H71": -0.11}, "work_function_eV": 4.77, "dipole_e_Å": 0.49, "other_bonds_since_the_reactants": "Ir53–C67, Ir53–H71, Ir57–H71 and Ir58–H71 formed"}]}, "structures": {"about": "Positions in Å of the reacting groups and the atoms that hold them, with the vacuum along +z. The slab is periodic in its plane, so two bonded atoms may be printed a cell apart. The minima and saddles are r²SCAN+rVV10's.", "the path's start": "Ir49 0.00 6.23 12.69; Ir52 1.33 3.93 12.69; Ir53 2.77 6.29 12.53; Ir54 1.35 8.62 12.57; Ir57 5.44 6.27 12.56; Ir58 4.08 8.62 12.56; C65 -0.32 4.51 15.25; N66 0.69 5.09 14.35; C67 1.71 5.68 15.22; H71 2.52 6.16 14.65; H72 2.17 4.90 15.84; H73 1.26 6.45 15.86", "the saddle": "Ir49 -0.02 6.23 12.67; Ir52 1.32 3.92 12.65; Ir53 2.76 6.30 12.67; Ir54 1.34 8.65 12.56; Ir57 5.45 6.26 12.56; Ir58 4.09 8.64 12.56; C65 0.02 4.69 15.39; N66 0.85 5.17 14.27; C67 2.05 5.82 14.76; H71 2.89 6.79 14.22; H72 2.74 5.11 15.22; H73 1.76 6.60 15.49", "the path's end": "Ir49 -0.03 6.22 12.66; Ir52 1.31 3.91 12.66; Ir53 2.72 6.26 12.69; Ir54 1.34 8.64 12.57; Ir57 5.46 6.24 12.59; Ir58 4.07 8.65 12.59; C65 0.02 4.71 15.41; N66 0.81 5.17 14.27; C67 2.04 5.87 14.61; H71 4.09 7.08 13.61; H72 2.72 5.23 15.17; H73 1.82 6.79 15.17"}, "run_times": ["search for the lowest product with the learned potential PET-MAD and D3(BJ), 2 runs (73 to 74 atoms): 214 to 247 s each on 16 vCPUs (AMD EPYC, Intel Xeon).", "first guesses at the step's saddles with the learned potential PET-MAD and D3(BJ), 2 runs (73 to 74 atoms): 211 to 259 s each on 16 vCPUs (Intel Xeon).", "relaxations with a learned potential, and not DFT, 2 runs (73 atoms): 12 to 17 s each on one shared H100.", "checks of the proposed structures with the learned potential PET-MAD and D3(BJ), 3 runs (73 to 74 atoms): 20 to 46 s each on 8 vCPUs (AMD EPYC).", "r²SCAN+rVV10 relaxation in our DFT code, with the learned potential PET-MAD choosing the steps, 10 runs (64 to 73 atoms): 104 to 517 s each on 16 vCPUs (AMD EPYC, Intel Xeon).", "r²SCAN+rVV10 single point in our DFT code, with a search for lower electronic states, 13 runs (64 to 73 atoms): 474 to 1,878 s each on 16 vCPUs (AMD EPYC, AMD EPYC 9755, AMD EPYC 9R45, Intel Xeon, Intel Xeon Platinum 8488C).", "r²SCAN+rVV10 relaxation of a molecule in our DFT code, with the learned potential PET-MAD choosing the steps (10 atoms): 24 s on 8 vCPUs (AMD EPYC).", "r²SCAN+rVV10 single point of a molecule in our DFT code, with a search for lower electronic states (10 atoms): 22 s on 8 vCPUs (AMD EPYC).", "search for the step's paths with the learned potential PET-MAD and D3(BJ) (73 atoms): 1,849 s on 16 vCPUs (AMD EPYC).", "searches for saddles and their ends with a learned potential, and not DFT, 3 runs (73 atoms): 8 to 149 s each on one shared H100.", "turning groups about their bonds, with no energies: 2 s on 4 vCPUs (AMD EPYC).", "r²SCAN+rVV10 search for saddles and their ends in our DFT code, with the learned potential PET-MAD choosing the steps (73 atoms): 7,274 s on 16 vCPUs (Intel Xeon).", "rev-vdW-DF2 single point in our DFT code, with a search for lower electronic states, 2 runs (73 atoms): 650 to 1,047 s each on 16 vCPUs (Intel Xeon).", "RPBE single point in our DFT code, with a search for lower electronic states, 2 runs (73 atoms): 311 to 408 s each on 16 vCPUs (AMD EPYC, Intel Xeon).", "rev-vdW-DF2 single points on 2 structures in our DFT code, with a search for lower electronic states (73 atoms): 525 s on 16 vCPUs (AMD EPYC).", "RPBE single points on 2 structures in our DFT code, with a search for lower electronic states (73 atoms): 1,107 s on 16 vCPUs (Intel Xeon).", "r²SCAN+rVV10 force constants by finite differences in our DFT code, 3 runs (73 atoms): 3,762 to 9,577 s each on 16 vCPUs (Intel Xeon, Intel Xeon 6975P-C)."]}